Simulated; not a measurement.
{"material": "Ni(001) on BaF₂(110) (fluorite structure)", "family": "metal films on oxides and halides", "design": {"metal": "Ni(001)", "substrate": "BaF2(110)"}, "interface": "Ni(001) on BaF₂(110) (fluorite structure)", "metal_structure": "fcc", "model": "A clean film on a clean face, at 0 K. It is strained to a common cell with at least six of its atoms to a layer, and never to a smaller one or a multiple of that, even where the two lattices match, so it usually meets the face at many different sites. The work of adhesion is the work to part them, or twice the metal's surface energy if that is less. The contact angle follows from it by the Young–Dupré equation.", "method": "r²SCAN+rVV10 with PAW at 450 eV, in the DFT code. The learned potential PET-MAD searched for the face's reconstruction and the film's placing, and DFT relaxed the lowest that it found, with the ceramic's lower half held and the film's outer layers rigid. There is no dipole correction. Each material's crystal and surface energy, and an insulator's band edges, were calculated once beforehand, and aren't among this design's timed runs.", "check_against_measurements": {"summary": "The work of adhesion was compared with published wetting, mostly read at second hand (Harding 1970, Ogino 1973, Li 1992, Gladkikh 2015, and others). Nearly all is of liquid drops, whose works were divided by 0.78, the median ratio of the liquids' measured tensions to the calculated surface energies. On 46 pairs, changes were 0.73 J/m² off, against 0.84 for predicting none, but changes of substrate alone were no better than predicting none, and Fe, Co and Ni on silica came out about 1 J/m² too low. So the least change is supported only for a change of metal. A single contact angle, fitted to all pairs, does better, at 0.60. Pairs that reacted in the laboratory were left out, though some are allowed here, such as Ti on MgO. The angle was not scored, and the height and the barrier are unchecked. Three pairs that were found later, on Y₂O₃ and BaTiO₃, were missed by 0.4 to 0.6 J/m², and leave those figures nearly as they are. Only 16 of the listed crystals were compared, so the rest are unchecked, as are films of Sb, Bi and compounds.", "properties": {"work of adhesion": {"bar": "missed, with an error in a change of 0.73 J/m² where at most 0.45 was allowed, and 73% of signs right where 80% were needed", "least_change_taken_as_resolved": "0.8 J/m²"}}, "failed": {"a work of adhesion's change between two substrates": "an error in a change of 0.68 J/m², against a bar of 0.45 and 0.60 for predicting no change"}}, "warnings": ["The pair was screened for reactions by a potential with no spin, which can miss this metal's."], "caution": "Some of these results are doubtful; see the notes after them.", "work_of_adhesion_J_per_m2": 0.59, "work_to_part_J_per_m2": 0.59, "work_to_part_before_sides_relax_J_per_m2": 0.91, "work_to_part_by_PET_MAD_J_per_m2": 0.33, "given_back_as_sides_relax_J_per_m2": {"film": 0.14, "ceramic": 0.18}, "contact_angle_degrees": 143, "metal_surface_energy_J_per_m2": 2.91, "ceramic_surface_energy_mean_of_both_faces_J_per_m2": 0.6, "first_layer_above_highest_ceramic_atom_angstrom": 2.25, "first_layer_to_nearest_ceramic_atom": {"Ni–F": {"least_angstrom": 2.03, "mean_angstrom": 3.06, "film_atoms": 9, "film_atoms_near_the_least": 2, "near_means_within_angstrom": 0.35}, "Ni–Ba": {"least_angstrom": 2.99, "mean_angstrom": 3.57, "film_atoms": 9, "film_atoms_near_the_least": 3, "near_means_within_angstrom": 0.35}}, "in_the_top_angstrom_of_a_cell_of_the_bare_face": "2 F and 1 Ba", "area_angstrom2": 53.7, "film_principal_strains": [0.0262, -0.0324], "angle_as_laid_between_film_shortest_in_plane_bond_and_face_shortest_repeat_degrees": 35.3, "k_mesh": [4, 4, 1], "electron_barrier_with_HSE06_edges_eV": 3.59, "ceramic_HSE06_gap_on_its_mesh_eV": 8.87, "barrier_range_over_the_middle_atoms_eV": 0.68, "barrier_definition": "The bulk's HSE06 conduction edge, lined up on the electrostatic potential at the slab's middle atoms, less the slab's r²SCAN+rVV10 Fermi level. The range is the span of those atoms' line-ups. That span is between single sites of a thin, relaxed slab, and isn't the mean's error. In 173 test designs the innermost atoms alone moved the mean by at most about 0.25 eV.", "bulk_HSE06_and_r2SCAN_edges_seconds_on_16_CPUs": 5, "structure_relaxed_by_PET_MAD": {"cell_angstrom": [[4.357, 6.162, 0.0], [-4.357, 6.162, 0.0], [0.0, 0.0, 25.453]], "elements": ["F", "F", "Ba", "Ba", "F", "F", "F", "F", "Ba", "Ba", "F", "F", "F", "F", "Ba", "Ba", "F", "F", "F", "F", "Ba", "Ba", "F", "F", "Ni", "Ni", "Ni", "Ni", "Ni", "Ni", "Ni", "Ni", "Ni", "Ni", "Ni", "Ni", "Ni", "Ni", "Ni", "Ni", "Ni", "Ni", "Ni", "Ni", "Ni", "Ni", "Ni", "Ni", "Ni", "Ni", "Ni", "Ni", "Ni", "Ni", "Ni", "Ni", "Ni", "Ni", "Ni", "Ni"], "positions_angstrom": [[-2.178, 7.587, 5.513], [2.179, 7.587, 5.513], [4.356, 6.162, 5.547], [-0.001, 6.162, 5.547], [2.181, 4.732, 5.5], [-2.176, 4.732, 5.5], [-0.0, 4.621, 7.596], [0.0, 10.783, 7.596], [2.178, 3.081, 7.596], [-2.178, 3.081, 7.596], [0.0, 1.54, 7.596], [-0.0, 7.702, 7.596], [-2.28, 7.706, 9.845], [2.277, 7.692, 9.821], [0.006, 0.005, 9.813], [0.004, 6.167, 9.816], [2.288, 4.634, 9.841], [-2.263, 4.641, 9.819], [0.012, 4.419, 11.69], [0.08, 10.731, 12.631], [2.189, 3.095, 11.956], [2.188, 9.247, 11.923], [-0.029, 1.63, 12.628], [0.006, 7.926, 11.679], [2.648, 5.846, 14.806], [4.189, 7.923, 14.586], [2.224, 9.28, 14.895], [0.265, 10.645, 14.589], [5.629, 9.986, 14.892], [3.692, 11.322, 14.827], [1.801, 12.716, 14.806], [0.758, 7.238, 14.833], [3.182, 14.739, 14.89], [2.985, 4.172, 16.488], [4.403, 6.202, 16.42], [2.492, 7.563, 16.475], [0.535, 8.959, 16.494], [5.82, 8.231, 16.487], [3.912, 9.604, 16.492], [1.954, 10.999, 16.473], [5.374, 11.689, 16.515], [3.429, 13.035, 16.514], [2.708, 5.859, 18.22], [4.16, 7.912, 18.22], [2.224, 9.282, 18.22], [0.288, 10.651, 18.22], [5.613, 9.966, 18.22], [3.676, 11.336, 18.22], [1.74, 12.705, 18.22], [0.772, 7.228, 18.22], [3.192, 14.759, 18.22], [2.95, 4.147, 19.953], [4.402, 6.201, 19.953], [2.466, 7.57, 19.953], [0.53, 8.939, 19.953], [5.855, 8.255, 19.953], [3.918, 9.624, 19.953], [1.982, 10.993, 19.953], [5.371, 11.678, 19.953], [3.434, 13.047, 19.953]]}, "structure_relaxed_by_DFT": {"cell_angstrom": [[4.357, 6.162, 0.0], [-4.357, 6.162, 0.0], [0.0, 0.0, 25.453]], "elements": ["F", "F", "Ba", "Ba", "F", "F", "F", "F", "Ba", "Ba", "F", "F", "F", "F", "Ba", "Ba", "F", "F", "F", "F", "Ba", "Ba", "F", "F", "Ni", "Ni", "Ni", "Ni", "Ni", "Ni", "Ni", "Ni", "Ni", "Ni", "Ni", "Ni", "Ni", "Ni", "Ni", "Ni", "Ni", "Ni", "Ni", "Ni", "Ni", "Ni", "Ni", "Ni", "Ni", "Ni", "Ni", "Ni", "Ni", "Ni", "Ni", "Ni", "Ni", "Ni", "Ni", "Ni"], "positions_angstrom": [[-2.178, 7.587, 5.513], [2.179, 7.587, 5.513], [4.356, 6.162, 5.547], [-0.001, 6.162, 5.547], [2.181, 4.732, 5.5], [-2.176, 4.732, 5.5], [0.0, 4.621, 7.596], [0.0, 10.783, 7.596], [2.178, 3.081, 7.596], [-2.178, 3.081, 7.596], [0.0, 1.54, 7.596], [0.0, 7.702, 7.596], [-2.275, 7.698, 9.816], [2.28, 7.686, 9.796], [0.008, 0.003, 9.868], [0.006, 6.166, 9.799], [2.284, 4.637, 9.811], [-2.265, 4.643, 9.792], [0.012, 4.394, 11.608], [0.065, 10.777, 12.502], [2.191, 3.093, 11.916], [2.191, 9.248, 11.885], [-0.02, 1.583, 12.507], [0.008, 7.954, 11.599], [2.65, 5.854, 14.788], [4.173, 7.907, 14.521], [2.224, 9.285, 14.876], [0.266, 10.65, 14.517], [5.616, 9.962, 14.871], [3.691, 11.31, 14.791], [1.793, 12.706, 14.79], [0.759, 7.258, 14.794], [3.185, 14.76, 14.87], [2.982, 4.178, 16.461], [4.401, 6.199, 16.397], [2.486, 7.564, 16.451], [0.532, 8.967, 16.474], [5.821, 8.222, 16.461], [3.916, 9.598, 16.474], [1.962, 11.002, 16.45], [5.373, 11.692, 16.484], [3.432, 13.034, 16.485], [2.708, 5.859, 18.229], [4.16, 7.913, 18.229], [2.224, 9.282, 18.229], [0.288, 10.651, 18.229], [5.613, 9.967, 18.229], [3.676, 11.336, 18.229], [1.74, 12.705, 18.229], [0.772, 7.228, 18.229], [3.192, 14.759, 18.229], [2.95, 4.148, 19.962], [4.402, 6.201, 19.962], [2.466, 7.57, 19.962], [0.53, 8.94, 19.962], [5.855, 8.255, 19.962], [3.918, 9.624, 19.962], [1.982, 10.994, 19.962], [5.371, 11.678, 19.962], [3.434, 13.047, 19.962]]}, "notes_on_the_results": {"warnings": ["The ceramic's top, from which the height is taken, is at its highest F, and 0.60 Å above the bare face's. Of the atoms in its outer 1 Å, 2 of 4 F have risen by 0.60 Å and 2 of 4 F have sunk by 0.30 to 0.31 Å. The rest have kept their heights within 0.1 Å."]}, "run_times": ["search of a film's placings with PET-MAD (60 atoms): 37 s on 16 vCPUs (AMD EPYC).", "r²SCAN+rVV10 relaxation of a slab, 5 runs (24 to 60 atoms): 33 to 725 s each on 16 vCPUs (AMD EPYC).", "r²SCAN+rVV10 levels of a slab (60 atoms): 100 s on 16 vCPUs (AMD EPYC)."]}